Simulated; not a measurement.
{"material": "ZnS₀.₇₅Se₀.₂₅/GaAs₀.₂₅P₀.₇₅ on AlP(110)", "family": "junctions between semiconductors of different families", "design": {"substrate": "AlP", "face": "110", "first": "ZnS0.75Se0.25", "second": "GaAs0.25P0.75"}, "junction": "ZnS₀.₇₅Se₀.₂₅/GaAs₀.₂₅P₀.₇₅ on AlP(110)", "substrate": "AlP", "face": "110", "method": "VASP. Each layer is strained to the substrate's lattice and relaxed in r²SCAN+rVV10. Its band edges are HSE06's, plus the shift that spin–orbit coupling gives the valence edge in r²SCAN. A superlattice of the two, relaxed in r²SCAN, lines them up. An alloy's conduction edge is the centre of its lowest unfolded valley. Its valence edge comes from the centre of its cell's three top levels, split again by the standard three-band formula, with its parents' calculated splitting under this strain and the cell's own strength of spin–orbit coupling.", "check_against_measurements": {"summary": "Against 14 measured junctions between families, the barrier for holes missed by 0.38 eV on average and by up to 0.75. Ten have germanium or its tin alloy as one side, six of them from one laboratory, and all ten steps came out too large in size. Only two join a III–V to a II–VI, and both came out about 0.2 eV too small. The other two, with silicon and copper chloride, came out 0.6 eV too small, and silicon-rich layers were left out of these rules after that was seen. Ten were measured on (001), where the offset depends on the interface's make-up, and all were calculated on (110). Barriers for electrons missed by 0.34 on average, their changes were no better than predicting none, and the gaps weren't scored.", "properties": {"barrier for holes": {"bar": "missed, with values 0.38 eV off on average against a bar of 0.34, though its error in a change is 0.17 where predicting no change has 0.49", "least_change_taken_as_resolved": "0.65 eV"}}, "failed": {"barrier for electrons": "an error in a change of 0.34 eV, against a bar of 0.17 and 0.33 for predicting no change"}}, "limits": "The atoms are at rest and the interfaces abrupt. Each layer is taken as coherent and uniform, whether or not it could be grown so. This method's gaps are mostly too small, by up to about 0.3 eV in cubic III–V compounds, 0.5 in cubic II–VI ones and 0.9 in ZnO, so it can close a narrow gap that is really open. Real interfaces between families mix and dope each other, which is left out. Against the centre of the top levels in cells of 256 atoms, in r²SCAN without spin–orbit coupling, an alloy's valence edge was mostly within 0.04 eV, but up to 0.12 too low in alloys of very unlike anions, whose highest, partly localised level lay up to 0.18 above it. The small cell also mixes the valleys, so the conduction edge can lie 0.3 eV above the cell's lowest level, and is then uncertain by about 0.1.", "definition": "A barrier is the step in energy that a carrier meets in passing from the first layer into the second, as the mean of the superlattice's two interfaces. For electrons it is the second layer's conduction edge less the first's, and for holes the first layer's valence edge less the second's.", "barriers_eV": {"HSE06": {"electrons": 0.115, "holes": -1.051}, "HSE06 with spin–orbit coupling": {"electrons": 0.115, "holes": -1.048}}, "alignment_as_calculated": "of type II, with electrons in the first layer and holes in the second, whose edges lie 1.92 eV apart, though its smaller barrier is near enough to zero for the method's error to change the type", "first_layer": {"material": "ZnS0.75Se0.25", "cell": "one special quasirandom structure of 32 atoms", "unstrained_a_by_Vegards_law_A": 5.44, "mean_strain_in_plane_percent": 0.42, "strain_along_growth_axis_percent": -0.34, "mean_tensile_stress_in_plane_GPa": 0.6, "mean_bond_lengths_A": {"Zn–S": 2.338, "Zn–Se": 2.427}, "band_gap_eV": {"HSE06": 3.02, "HSE06 with spin–orbit coupling": 2.97}, "HSE06_valleys_above_conduction_edge_eV": {"Γ": [0.0], "X": [1.07, 1.08, 1.08], "L": [1.18, 1.18, 1.24, 1.24], "Δ": [1.21, 1.22, 1.22]}, "splitting_of_top_two_valence_bands_from_its_parents_under_this_strain_eV": 0.029, "small_cells_own_highest_level_above_the_valence_edge_eV": 0.017, "structure_before_relaxing": {"cell_A": [[7.726, 0.0, 0.0], [0.0, 10.926, 0.0], [0.0, 0.0, 7.674]], "symbols": ["Zn", "S", "Zn", "S", "Zn", "S", "Zn", "S", "Zn", "S", "Zn", "S", "Zn", "Se", "Zn", "S", "Zn", "S", "Zn", "S", "Zn", "Se", "Zn", "Se", "Zn", "S", "Zn", "S", "Zn", "Se", "Zn", "S"], "positions_A": [[0.0, 0.0, 0.959], [0.0, 1.366, 2.878], [1.931, 2.732, 2.878], [1.931, 4.097, 0.959], [0.0, 0.0, 4.796], [0.0, 1.366, 6.715], [1.931, 2.732, 6.715], [1.931, 4.097, 4.796], [0.0, 5.463, 0.959], [0.0, 6.829, 2.878], [1.931, 8.194, 2.878], [1.931, 9.56, 0.959], [0.0, 5.463, 4.796], [0.0, 6.829, 6.715], [1.931, 8.194, 6.715], [1.931, 9.56, 4.796], [3.863, 0.0, 0.959], [3.863, 1.366, 2.878], [5.794, 2.732, 2.878], [5.794, 4.097, 0.959], [3.863, 0.0, 4.796], [3.863, 1.366, 6.715], [5.794, 2.732, 6.715], [5.794, 4.097, 4.796], [3.863, 5.463, 0.959], [3.863, 6.829, 2.878], [5.794, 8.194, 2.878], [5.794, 9.56, 0.959], [3.863, 5.463, 4.796], [3.863, 6.829, 6.715], [5.794, 8.194, 6.715], [5.794, 9.56, 4.796]]}, "structure_after_relaxing": {"cell_A": [[7.726, 0.0, 0.0], [0.0, 10.926, 0.0], [0.0, 0.0, 7.667]], "symbols": ["Zn", "S", "Zn", "S", "Zn", "S", "Zn", "S", "Zn", "S", "Zn", "S", "Zn", "Se", "Zn", "S", "Zn", "S", "Zn", "S", "Zn", "Se", "Zn", "Se", "Zn", "S", "Zn", "S", "Zn", "Se", "Zn", "S"], "positions_A": [[0.006, -0.002, 0.968], [0.012, 1.351, 2.866], [1.929, 2.698, 2.871], [1.922, 4.083, 0.987], [0.0, 0.012, 4.781], [0.013, 1.346, 6.718], [1.872, 2.774, 6.712], [1.921, 4.077, 4.763], [0.002, 5.423, 1.028], [0.008, 6.856, 2.862], [1.926, 8.193, 2.869], [1.92, 9.582, 0.993], [0.06, 5.476, 4.721], [0.008, 6.848, 6.72], [1.932, 8.314, 6.714], [1.92, 9.584, 4.758], [3.858, -0.055, 1.024], [3.851, 1.355, 2.865], [5.797, 2.643, 2.817], [5.804, 4.085, 0.99], [3.864, -0.04, 4.724], [3.851, 1.352, 6.716], [5.856, 2.72, 6.772], [5.802, 4.082, 4.766], [3.861, 5.409, 1.021], [3.854, 6.851, 2.863], [5.799, 8.179, 2.875], [5.806, 9.579, 0.991], [3.801, 5.46, 4.729], [3.855, 6.846, 6.72], [5.794, 8.301, 6.706], [5.806, 9.583, 4.757]]}}, "second_layer": {"material": "GaAs0.25P0.75", "cell": "one special quasirandom structure of 32 atoms", "unstrained_a_by_Vegards_law_A": 5.489, "mean_strain_in_plane_percent": -0.47, "strain_along_growth_axis_percent": 0.22, "mean_tensile_stress_in_plane_GPa": -0.9, "mean_bond_lengths_A": {"Ga–As": 2.418, "Ga–P": 2.356}, "band_gap_eV": {"HSE06": 2.083, "HSE06 with spin–orbit coupling": 2.036}, "HSE06_valleys_above_conduction_edge_eV": {"Δ": [0.04, 0.04, 0.0], "X": [0.06, 0.06, 0.01], "L": [0.24, 0.24, 0.16, 0.16], "Γ": [0.41]}, "splitting_of_top_two_valence_bands_from_its_parents_under_this_strain_eV": 0.035, "small_cells_own_highest_level_above_the_valence_edge_eV": -0.01, "structure_before_relaxing": {"cell_A": [[7.726, 0.0, 0.0], [0.0, 10.926, 0.0], [0.0, 0.0, 7.785]], "symbols": ["Ga", "As", "Ga", "As", "Ga", "P", "Ga", "P", "Ga", "P", "Ga", "As", "Ga", "P", "Ga", "As", "Ga", "P", "Ga", "P", "Ga", "P", "Ga", "P", "Ga", "P", "Ga", "P", "Ga", "P", "Ga", "P"], "positions_A": [[0.0, 0.0, 0.973], [0.0, 1.366, 2.919], [1.931, 2.732, 2.919], [1.931, 4.097, 0.973], [0.0, 0.0, 4.865], [0.0, 1.366, 6.812], [1.931, 2.732, 6.812], [1.931, 4.097, 4.865], [0.0, 5.463, 0.973], [0.0, 6.829, 2.919], [1.931, 8.194, 2.919], [1.931, 9.56, 0.973], [0.0, 5.463, 4.865], [0.0, 6.829, 6.812], [1.931, 8.194, 6.812], [1.931, 9.56, 4.865], [3.863, 0.0, 0.973], [3.863, 1.366, 2.919], [5.794, 2.732, 2.919], [5.794, 4.097, 0.973], [3.863, 0.0, 4.865], [3.863, 1.366, 6.812], [5.794, 2.732, 6.812], [5.794, 4.097, 4.865], [3.863, 5.463, 0.973], [3.863, 6.829, 2.919], [5.794, 8.194, 2.919], [5.794, 9.56, 0.973], [3.863, 5.463, 4.865], [3.863, 6.829, 6.812], [5.794, 8.194, 6.812], [5.794, 9.56, 4.865]]}, "structure_after_relaxing": {"cell_A": [[7.726, 0.0, 0.0], [0.0, 10.926, 0.0], [0.0, 0.0, 7.78]], "symbols": ["Ga", "As", "Ga", "As", "Ga", "P", "Ga", "P", "Ga", "P", "Ga", "As", "Ga", "P", "Ga", "As", "Ga", "P", "Ga", "P", "Ga", "P", "Ga", "P", "Ga", "P", "Ga", "P", "Ga", "P", "Ga", "P"], "positions_A": [[-0.044, 0.001, 0.927], [-0.019, 1.373, 2.923], [1.975, 2.737, 2.963], [1.938, 4.104, 0.966], [-0.052, -0.008, 4.907], [-0.022, 1.378, 6.8], [1.934, 2.701, 6.764], [1.938, 4.109, 4.871], [-0.049, 5.489, 0.973], [-0.023, 6.814, 2.924], [1.93, 8.124, 2.917], [1.939, 9.547, 0.965], [-0.011, 5.456, 4.863], [-0.023, 6.814, 6.801], [1.939, 8.112, 6.807], [1.939, 9.547, 4.87], [3.906, 0.039, 0.971], [3.887, 1.375, 2.925], [5.755, 2.792, 2.919], [5.787, 4.105, 0.965], [3.915, 0.028, 4.864], [3.884, 1.375, 6.8], [5.791, 2.755, 6.805], [5.788, 4.106, 4.869], [3.911, 5.5, 0.967], [3.885, 6.816, 2.925], [5.794, 8.207, 2.923], [5.785, 9.548, 0.965], [3.874, 5.464, 4.868], [3.886, 6.813, 6.8], [5.786, 8.198, 6.802], [5.786, 9.544, 4.869]]}}, "superlattice_before_relaxing": {"cell_A": [[7.726, 0.0, 0.0], [0.0, 10.926, 0.0], [0.0, 0.0, 30.893]], "symbols": ["Zn", "S", "Zn", "S", "Zn", "S", "Zn", "S", "Zn", "S", "Zn", "S", "Zn", "Se", "Zn", "S", "Zn", "S", "Zn", "S", "Zn", "Se", "Zn", "Se", "Zn", "S", "Zn", "S", "Zn", "Se", "Zn", "S", "Zn", "S", "Zn", "S", "Zn", "S", "Zn", "S", "Zn", "S", "Zn", "S", "Zn", "Se", "Zn", "S", "Zn", "S", "Zn", "S", "Zn", "Se", "Zn", "Se", "Zn", "S", "Zn", "S", "Zn", "Se", "Zn", "S", "Ga", "As", "Ga", "As", "Ga", "P", "Ga", "P", "Ga", "P", "Ga", "As", "Ga", "P", "Ga", "As", "Ga", "P", "Ga", "P", "Ga", "P", "Ga", "P", "Ga", "P", "Ga", "P", "Ga", "P", "Ga", "P", "Ga", "As", "Ga", "As", "Ga", "P", "Ga", "P", "Ga", "P", "Ga", "As", "Ga", "P", "Ga", "As", "Ga", "P", "Ga", "P", "Ga", "P", "Ga", "P", "Ga", "P", "Ga", "P", "Ga", "P", "Ga", "P"], "positions_A": [[0.006, 10.924, 0.968], [0.012, 1.351, 2.866], [1.929, 2.698, 2.871], [1.922, 4.083, 0.987], [0.0, 0.012, 4.781], [0.013, 1.346, 6.718], [1.872, 2.774, 6.712], [1.921, 4.077, 4.763], [0.002, 5.423, 1.028], [0.008, 6.856, 2.862], [1.926, 8.193, 2.869], [1.92, 9.582, 0.993], [0.06, 5.476, 4.721], [0.008, 6.848, 6.72], [1.932, 8.314, 6.714], [1.92, 9.584, 4.758], [3.858, 10.871, 1.024], [3.851, 1.355, 2.865], [5.797, 2.643, 2.817], [5.804, 4.085, 0.99], [3.864, 10.886, 4.724], [3.851, 1.352, 6.716], [5.856, 2.72, 6.772], [5.802, 4.082, 4.766], [3.861, 5.409, 1.021], [3.854, 6.851, 2.863], [5.799, 8.179, 2.875], [5.806, 9.579, 0.991], [3.801, 5.46, 4.729], [3.855, 6.846, 6.72], [5.794, 8.301, 6.706], [5.806, 9.583, 4.757], [0.006, 10.924, 8.635], [0.012, 1.351, 10.533], [1.929, 2.698, 10.538], [1.922, 4.083, 8.654], [0.0, 0.012, 12.448], [0.013, 1.346, 14.384], [1.872, 2.774, 14.378], [1.921, 4.077, 12.43], [0.002, 5.423, 8.695], [0.008, 6.856, 10.529], [1.926, 8.193, 10.536], [1.92, 9.582, 8.66], [0.06, 5.476, 12.388], [0.008, 6.848, 14.387], [1.932, 8.314, 14.381], [1.92, 9.584, 12.425], [3.858, 10.871, 8.691], [3.851, 1.355, 10.532], [5.797, 2.643, 10.484], [5.804, 4.085, 8.657], [3.864, 10.886, 12.391], [3.851, 1.352, 14.383], [5.856, 2.72, 14.439], [5.802, 4.082, 12.433], [3.861, 5.409, 8.687], [3.854, 6.851, 10.529], [5.799, 8.179, 10.542], [5.806, 9.579, 8.658], [3.801, 5.46, 12.396], [3.855, 6.846, 14.387], [5.794, 8.301, 14.373], [5.806, 9.583, 12.424], [7.682, 0.001, 16.26], [7.707, 1.373, 18.257], [1.975, 2.737, 18.297], [1.938, 4.104, 16.299], [7.674, 10.918, 20.24], [7.704, 1.378, 22.133], [1.934, 2.701, 22.097], [1.938, 4.109, 20.205], [7.677, 5.489, 16.307], [7.703, 6.814, 18.258], [1.93, 8.124, 18.251], [1.939, 9.547, 16.299], [7.715, 5.456, 20.196], [7.703, 6.814, 22.135], [1.939, 8.112, 22.141], [1.939, 9.547, 20.203], [3.906, 0.039, 16.305], [3.887, 1.375, 18.259], [5.755, 2.792, 18.252], [5.787, 4.105, 16.299], [3.915, 0.028, 20.198], [3.884, 1.375, 22.134], [5.791, 2.755, 22.139], [5.788, 4.106, 20.203], [3.911, 5.5, 16.3], [3.885, 6.816, 18.258], [5.794, 8.207, 18.257], [5.785, 9.548, 16.299], [3.874, 5.464, 20.202], [3.886, 6.813, 22.134], [5.786, 8.198, 22.135], [5.786, 9.544, 20.203], [7.682, 0.001, 24.04], [7.707, 1.373, 26.037], [1.975, 2.737, 26.077], [1.938, 4.104, 24.079], [7.674, 10.918, 28.02], [7.704, 1.378, 29.913], [1.934, 2.701, 29.877], [1.938, 4.109, 27.985], [7.677, 5.489, 24.086], [7.703, 6.814, 26.038], [1.93, 8.124, 26.031], [1.939, 9.547, 24.079], [7.715, 5.456, 27.976], [7.703, 6.814, 29.915], [1.939, 8.112, 29.921], [1.939, 9.547, 27.983], [3.906, 0.039, 24.085], [3.887, 1.375, 26.039], [5.755, 2.792, 26.032], [5.787, 4.105, 24.079], [3.915, 0.028, 27.978], [3.884, 1.375, 29.914], [5.791, 2.755, 29.919], [5.788, 4.106, 27.983], [3.911, 5.5, 24.08], [3.885, 6.816, 26.038], [5.794, 8.207, 26.037], [5.785, 9.548, 24.079], [3.874, 5.464, 27.982], [3.886, 6.813, 29.914], [5.786, 8.198, 29.915], [5.786, 9.544, 27.983]]}, "superlattice_after_relaxing": {"cell_A": [[7.726, 0.0, 0.0], [0.0, 10.926, 0.0], [0.0, 0.0, 30.893]], "symbols": ["Zn", "S", "Zn", "S", "Zn", "S", "Zn", "S", "Zn", "S", "Zn", "S", "Zn", "Se", "Zn", "S", "Zn", "S", "Zn", "S", "Zn", "Se", "Zn", "Se", "Zn", "S", "Zn", "S", "Zn", "Se", "Zn", "S", "Zn", "S", "Zn", "S", "Zn", "S", "Zn", "S", "Zn", "S", "Zn", "S", "Zn", "Se", "Zn", "S", "Zn", "S", "Zn", "S", "Zn", "Se", "Zn", "Se", "Zn", "S", "Zn", "S", "Zn", "Se", "Zn", "S", "Ga", "As", "Ga", "As", "Ga", "P", "Ga", "P", "Ga", "P", "Ga", "As", "Ga", "P", "Ga", "As", "Ga", "P", "Ga", "P", "Ga", "P", "Ga", "P", "Ga", "P", "Ga", "P", "Ga", "P", "Ga", "P", "Ga", "As", "Ga", "As", "Ga", "P", "Ga", "P", "Ga", "P", "Ga", "As", "Ga", "P", "Ga", "As", "Ga", "P", "Ga", "P", "Ga", "P", "Ga", "P", "Ga", "P", "Ga", "P", "Ga", "P", "Ga", "P"], "positions_A": [[0.003, 10.9, 0.905], [0.013, 1.263, 2.86], [1.93, 2.612, 2.839], [1.931, 4.045, 0.971], [-0.001, -0.07, 4.771], [0.012, 1.267, 6.696], [1.874, 2.689, 6.669], [1.922, 3.995, 4.725], [-0.003, 5.433, 0.892], [0.009, 6.776, 2.821], [1.929, 8.11, 2.851], [1.931, 9.512, 0.97], [0.059, 5.39, 4.675], [0.006, 6.755, 6.683], [1.931, 8.221, 6.672], [1.919, 9.504, 4.73], [3.86, 10.896, 0.865], [3.849, 1.264, 2.816], [5.795, 2.552, 2.775], [5.795, 4.042, 0.958], [3.863, 10.802, 4.681], [3.851, 1.265, 6.68], [5.853, 2.638, 6.728], [5.802, 3.997, 4.72], [3.866, 5.43, 0.918], [3.854, 6.774, 2.849], [5.796, 8.096, 2.848], [5.794, 9.51, 0.955], [3.802, 5.374, 4.704], [3.857, 6.758, 6.693], [5.794, 8.213, 6.668], [5.807, 9.502, 4.724], [0.005, 10.835, 8.605], [0.012, 1.271, 10.494], [1.929, 2.613, 10.485], [1.923, 3.999, 8.608], [-0.007, -0.075, 12.4], [-0.014, 1.293, 14.334], [1.865, 2.728, 14.34], [1.921, 3.997, 12.367], [0.001, 5.334, 8.664], [0.008, 6.767, 10.503], [1.926, 8.104, 10.48], [1.919, 9.495, 8.61], [0.053, 5.382, 12.366], [-0.015, 6.811, 14.352], [1.936, 8.271, 14.316], [1.918, 9.51, 12.349], [3.858, 10.785, 8.66], [3.85, 1.27, 10.507], [5.795, 2.558, 10.443], [5.802, 3.999, 8.617], [3.868, 10.796, 12.37], [3.872, 1.311, 14.356], [5.858, 2.745, 14.49], [5.804, 3.989, 12.396], [3.862, 5.321, 8.659], [3.854, 6.765, 10.499], [5.799, 8.092, 10.498], [5.806, 9.493, 8.618], [3.809, 5.36, 12.357], [3.878, 6.808, 14.322], [5.788, 8.332, 14.394], [5.806, 9.502, 12.371], [7.692, 0.033, 16.345], [7.707, 1.471, 18.285], [1.975, 2.832, 18.328], [1.929, 4.128, 16.292], [7.675, 10.995, 20.26], [7.705, 1.455, 22.16], [1.933, 2.783, 22.138], [1.939, 4.192, 20.246], [7.687, 5.496, 16.446], [7.703, 6.901, 18.315], [1.927, 8.208, 18.262], [1.937, 9.597, 16.292], [7.717, 5.537, 20.248], [7.705, 6.901, 22.175], [1.938, 8.202, 22.18], [1.94, 9.623, 20.229], [3.896, 0.04, 16.465], [3.886, 1.474, 18.323], [5.756, 2.888, 18.305], [5.794, 4.15, 16.337], [3.913, 0.109, 20.245], [3.883, 1.457, 22.174], [5.793, 2.836, 22.183], [5.788, 4.192, 20.257], [3.899, 5.497, 16.407], [3.884, 6.9, 18.292], [5.797, 8.293, 18.288], [5.789, 9.614, 16.332], [3.872, 5.55, 20.244], [3.884, 6.899, 22.172], [5.787, 8.281, 22.176], [5.784, 9.623, 20.241], [7.683, 0.085, 24.073], [7.705, 1.45, 26.073], [1.976, 2.811, 26.124], [1.937, 4.183, 24.125], [7.68, 11.003, 28.063], [7.719, 1.422, 29.976], [1.932, 2.745, 29.886], [1.94, 4.194, 28.029], [7.678, 5.573, 24.119], [7.702, 6.898, 26.062], [1.931, 8.204, 26.08], [1.94, 9.63, 24.125], [7.723, 5.544, 27.994], [7.717, 6.849, 29.947], [1.936, 8.154, 29.946], [1.943, 9.63, 28.039], [3.908, 0.119, 24.117], [3.89, 1.456, 26.062], [5.757, 2.876, 26.073], [5.789, 4.188, 24.119], [3.912, 0.119, 27.998], [3.871, 1.422, 29.942], [5.795, 2.754, 29.88], [5.788, 4.197, 28.02], [3.911, 5.58, 24.113], [3.887, 6.899, 26.067], [5.795, 8.293, 26.078], [5.787, 9.631, 24.118], [3.869, 5.56, 28.014], [3.871, 6.846, 29.973], [5.789, 8.187, 29.892], [5.786, 9.627, 28.03]]}, "run_times": ["r²SCAN+rVV10 relaxation of a strained layer in VASP, 2 runs (32 atoms): 1,071 to 1,349 s each on 16 vCPUs (AMD EPYC, Intel Xeon).", "r²SCAN and HSE06 levels of a strained layer in VASP, 2 runs (32 atoms): 1,248 to 2,393 s each on 16 vCPUs (Intel Xeon).", "r²SCAN levels of a strained layer, without and with spin–orbit coupling, in VASP, 2 runs (32 atoms): 819 to 867 s each on 16 vCPUs (AMD EPYC).", "r²SCAN relaxation of the superlattice in VASP (128 atoms): 4,018 s on 60 vCPUs (AMD EPYC)."]}